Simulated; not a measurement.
{"formula": "Ti2NiN", "space_group": "Cmcm", "property": "optical response and colour of a metal", "method": {"name": "r²SCAN", "program": "dft", "known_error": "In our tests on 21 metals, its reflectance near 633 nm missed the measured one by 4 percentage points in the median, but by 19 to 28 in copper, TiN and AuAl₂, and in an earlier test by 38 in VN."}, "notes": ["The spectrum is that of independent particles, without local fields or spin–orbit coupling. The free electrons' damping isn't calculated, but taken as 0.1 eV. The transitions between bands are smeared by 0.1 eV, and their lifetimes, which would smooth peaks and dips, are left out.", "A reflectance is a flat surface's at normal incidence, and the colour is that of its mirror reflection in daylight. They and ε are means over polarisations. The film is free-standing and has that mean ε, and the sunlight is AM1.5G. The sphere is far smaller than the wavelength, and a value for a range is a mean over photon energy. The dip is the lowest clear local minimum from 390 to 750 nm, and its place is only rough.", "The lowest plasmon is taken as the first energy at which ε₁ rises through zero with an ε₂ under 2, or under 5 if that zero is sharp. The strongest peak of energy loss can lie far higher. Over 8 eV ε₁ often grazes zero, so the plasmon can be many eV wide, and another zero could have counted. Its energy hasn't been tested against measurement."], "structure": {"cell": {"a": 2.939, "b": 15.175, "c": 4.156}, "sites": [["Ti", "4c", 0, 0.0962, 0.25], ["Ti", "4c", 0, 0.2915, 0.25], ["Ni", "4c", 0, 0.458, 0.25], ["N", "4c", 0, 0.6969, 0.25]], "relaxed_in": "r²SCAN", "starting_structure": "a calculated one from the Alexandria database"}, "values": {"unscreened_plasma_energy_of_free_electrons_eV": 3.57, "least_unscreened_plasma_energy_over_polarisations_eV": 3.24, "polarisation_of_plasmon_and_onset": "along a", "lowest_plasmon_eV": 13.48, "interband_onset_eV": null, "reflectance_percent": {"450 nm": 52, "550 nm": 55, "633 nm": 51, "650 nm": 51}, "permittivity_at_633_nm": {"ε1": 6.1, "ε2": 22}, "dip_in_reflectance": {"wavelength_nm": 660, "reflectance_percent": 51}, "interband_ε2": {"0.5 eV": 71, "0.75 eV": 36, "1 eV": 27, "1.25 eV": 24, "1.5 eV": 27, "2 eV": 23, "3 eV": 16, "5 eV": 7.3}, "colour_CIELAB": {"L*": 79, "a*": -3, "b*": 2, "C*": 4}, "sunlight_absorbed_by_an_opaque_piece_percent": 43, "daylight_through_a_10_nm_film_percent": 19, "width_of_hyperbolic_range_eV": 0.0, "absorption_of_a_small_sphere_in_water_um2_per_um3": {"400 to 700 nm": 13, "700 to 1350 nm": 5.4}, "mean_interband_ε2_from_800_to_2500_nm": 34}, "ground_state": {"method": "r²SCAN", "program": "dft", "energy_above_hull_meV_per_atom": 81, "magnetic_order": "none"}, "notes_on_the_results": {"notes": ["The free electrons' plasma energy is 3.57 eV (3.9 along a, 3.2 along b and 3.6 along c). The plasmon is given for light polarised along a, where the crystal conducts best. That polarisation's ε₁ first rises through zero at 1.23 eV, but with an ε₂ of 20 that is too damped to count as a plasmon. The lowest zero that is sharp, or has little loss, is the plasmon at 13.48 eV.", "For light polarised along a, the ε₂ of the transitions between bands is already over 1 at 0.3 eV, the lowest energy that is looked at, so no onset is given. A clear window, in which it stays under 1 just above the plasmon, is looked for only where the plasmon lies under 5 eV.", "At 633 nm, depending on the polarisation, it reflects 55% along a, 50% along b and 50% along c, a contrast of 5 points.", "The absorption of a small sphere of it in water has no strong, clear peak between 0.5 and 5 eV, but rises to 67 μm² per μm³ by 5 eV. The sphere's plasmon needs ε₁ near −3.5 and a small ε₂.", "From 2.67 eV to 3.49 eV, ε₁ is negative for one polarisation and positive for another, and that is the widest of several such stretches. But to count as hyperbolic it has to be larger in size than ε₂ in both, and no such range is 0.05 eV wide. Within that stretch it comes nearest at 2.99 eV, where ε is −2.8 + 14i along a, −0.92 + 21i along b and 2.9 + 15i along c."]}, "run_times": {"this_property": ["r²SCAN single point with independent-particle optics (8 atoms, 640 k-points, 320-point k-mesh for the optics, 109 bands, k·p interpolation between the k-points): 84 s on 4 vCPUs (AMD EPYC)."]}}